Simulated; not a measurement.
{"formula": "TiTaAlC", "space_group": "P6_3mc", "property": "relaxed structure and formation energy", "method": {"name": "r²SCAN", "program": "dft", "known_error": "On alloys and other crystals with few anions or none in our tests, it missed measured formation enthalpies by 0.05 eV per atom and volumes by 1.5% on average. Its competing phases and elements may have used any of our builds. Put on one zero, their energies agreed within 0.13 meV per atom in nine of ten, but about one magnetic run in fifty ended in another state."}, "notes": ["A learned potential took the relaxation's first steps, and DFT finished it. No distortion of lower symmetry was looked for, except any that an order of spins or orbitals brings, so the crystal may be unstable against one.", "The values with spin–orbit coupling rest on a further run, with no atom moved. All the others leave it out.", "The hull is built from a list of measured and predicted phases of these elements, in the same method. Most of those were relaxed by a learned potential and then loosely by DFT, which in a few left the potential's cell as it was.", "In our tests the cohesive energies of 22 transition metals missed by 0.4 eV per atom on average, and a compound carries its elements' errors in proportion.", "The states at the Fermi level are averaged over about 0.1 eV.", "The formation energy is relative to ω-Ti (lower in r²SCAN than its usual form), bcc Ta, fcc Al and graphite."], "caution": "Some of these results are doubtful; see the notes after them.", "structure": {"cell": {"a": 3.058, "c": 13.834}, "sites": [["Ti", "2b", "1/3", "2/3", 0], ["Ta", "2b", "1/3", "2/3", 0.3251], ["Al", "2b", "1/3", "2/3", 0.6622], ["C", "2a", 0, 0, 0.4171]], "relaxed_in": "r²SCAN", "before_relaxation": {"source": "a calculated one from the Open Quantum Materials Database", "space_group": "P6_3mc", "cell": {"a": 3.075, "c": 13.849}, "sites": [["Ti", "2b", "1/3", "2/3", 0], ["Ta", "2b", "1/3", "2/3", 0.3252], ["Al", "2b", "1/3", "2/3", 0.6615], ["C", "2a", 0, 0, 0.4164]]}}, "values": {"formation_energy_eV_per_atom": -0.733, "energy_above_hull_meV_per_atom": 0, "cohesive_energy_eV_per_atom": 6.7, "band_gap_eV": 0.0, "states_at_fermi_level_per_eV_per_atom": 0.32, "unenhanced_sommerfeld_coefficient_mJ_per_K2_per_mol_of_atoms": 0.74, "density_g_per_cm3": 7.94, "volume_Å3_per_atom": 14.01, "magnetic_order": "none", "formation_energy_with_spin_orbit_eV_per_atom": -0.735, "band_gap_with_spin_orbit_eV": 0.0, "states_at_fermi_level_with_spin_orbit_per_eV_per_atom": 0.32, "dimensions_of_bonding": 3, "is_polar": true, "nearest_neighbours_Å": {"Ti–C": 2.11, "Ta–C": 2.18, "Ti–Al": 2.85}, "neighbours": {"Ti": "3 C at 2.11 Å, 3 Al at 2.85 Å, 3 Ta at 3.00 Å and 6 Ti at 3.06 Å", "Ta": "3 C at 2.18 Å, 3 Al at 2.86 Å, 3 Ti at 3.00 Å and 6 Ta at 3.06 Å", "Al": "3 Ti at 2.85 Å, 3 Ta at 2.86 Å and 6 Al at 3.06 Å [anticuboctahedron]", "C": "3 Ti at 2.11 Å and 3 Ta at 2.18 Å [CTi₃Ta₃ octahedron]"}, "lowest_mixture_of_other_formulas": [{"formula": "Ti2Ta4Al3C3", "space_group": "C2/c", "share_of_atoms": 0.5, "formation_energy_eV_per_atom": -0.696, "structure_is_from": "OQMD"}, {"formula": "Ti4Ta2Al3C3", "space_group": "C2/c", "share_of_atoms": 0.5, "formation_energy_eV_per_atom": -0.756, "structure_is_from": "OQMD"}], "energy_above_that_mixture_meV_per_atom": -8}, "notes_on_the_results": {"notes": ["Through its 3 C, Ti shares edges with 3 Ta, and corners with 6 Ti (Ti–C–Ti 93°) and 3 Ta. Through its 3 C, Ta shares edges with 3 Ti, and corners with 3 Ti and 6 Ta (Ta–C–Ta 89°). That count leaves out Al.", "Learned potentials relaxed some other structures of this formula and put them higher, and DFT didn't calculate them, so one may still be lower. The nearest is in space group P-3m1, and is estimated to lie about 30 meV per atom higher.", "The relaxed crystal is itself among the listed phases, one from OQMD.", "No lower state came from starting with parallel or opposed spins."]}, "run_times": {"relaxation_and_ground_state": ["The learned potential PET-MAD, first guess at the structure, which DFT may not use (8 atoms): 10 s on 4 vCPUs (Intel Xeon).", "r²SCAN single point, 7 runs (8 atoms): from 11 s (432 k-points, light settings) to 27 s (432 k-points, spin-polarised, light settings) on 4 vCPUs (AMD EPYC), summing to 2.0 min.", "r²SCAN single point, 3 runs (spin-polarised, light settings): from 18 s (16 atoms, 216 k-points) to 33 s (32 atoms, 108 k-points) on 16 vCPUs (AMD EPYC), summing to 70 s.", "r²SCAN relaxation (8 atoms, 432 k-points, 5 steps): 24 s on 4 vCPUs (AMD EPYC).", "r²SCAN relaxation (8 atoms, 1,024 k-points, 5 steps): 10 s on 16 vCPUs (AMD EPYC).", "r²SCAN single point with band energies (8 atoms, 507 k-points, bands at 164 k-points): 19 s on 4 vCPUs (AMD EPYC).", "r²SCAN single point with density of states (8 atoms, 300 k-points, 2,400-point k-mesh for the density of states): 15 s on 4 vCPUs (AMD EPYC).", "r²SCAN+SOC single point with density of states (8 atoms, 300 k-points, 2,400-point k-mesh for the density of states): 21 s on 16 vCPUs (AMD EPYC).", "Together these used 39 vCPU-minutes."]}}